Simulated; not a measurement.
{"formula": "LiMgP", "space_group": "F-43m", "property": "refractive index and optical absorption", "method": {"name": "r²SCAN by independent particles, moved to HSE06's gap, without excitons, local fields, phonons or spin–orbit coupling", "program": "dft", "known_error": "In our tests on 54 crystals with direct gaps over 1.2 eV, it missed the refractive index measured below the gap by 3% on average, while Abbe numbers were about a quarter too high, and absorption near the edge was often only half the measured."}, "notes": ["The onsets share the error of HSE06's gap. In our tests on 150 semiconductors to which it gave 1 to 4 eV, HSE06 missed the measured gap by 0.3 eV on average, and was up to about 1 eV too narrow in ionic ones.", "The remaining notes are on the crystal's structure and ground state.", "The gap in r²SCAN is typically 20 to 30% too narrow, by our tests."], "caution": "Some of these results are doubtful; see the notes after them.", "structure": {"cell": {"a": 5.988}, "sites": [["Li", "4a", 0, 0, 0], ["Mg", "4b", 0.5, 0.5, 0.5], ["P", "4c", 0.25, 0.25, 0.25]], "relaxed_in": "r²SCAN", "starting_structure": "a calculated one from the Materials Project"}, "values": {"refractive_index_at_long_wavelengths": 2.53, "electronic_permittivity": 6.41, "refractive_index_at_589_nm": 2.72, "abbe_number": null, "onset_of_direct_absorption_at_1_per_μm_eV": 3.32, "onset_above_band_gap_eV": 1.16, "onset_of_direct_absorption_at_10_per_μm_eV": 3.78, "direct_absorption_at_589_nm_per_μm": 0, "efficiency_of_an_ideal_solar_cell_0.5_μm_thick_by_direct_absorption_percent": 1.2}, "measured": ["The measured optical gap is 2.43 eV, taken as a direct gap, at an unstated temperature, taken here to be of the form with space group F-43m (quoted by Chen et al., Frontiers in Chemistry, 2020).", "A measured optical gap includes the effect of vibrations, which usually narrow it, by as much as 1 eV in the widest gaps. The exciton's binding lowers it too, and only some calculations include that. It can lie above a calculated one where the gap is indirect or forbidden, or where it is read from a Tauc plot, which depends on the kind of transition that is assumed."], "ground_state": {"method": "r²SCAN", "program": "dft", "energy_above_hull_meV_per_atom": 0, "magnetic_order": "none"}, "notes_on_the_results": {"notes": ["Every transition is moved up by 0.15 eV, which makes the least direct gap 3.29 eV, as in HSE06. The band gap in HSE06 is 2.16 eV, and without phonons nothing is absorbed between the two.", "The transition across r²SCAN's least direct gap, at Γ, is allowed: its Kane energy 2|p|²/m is 12.09 eV, as a mean over polarisations. That is summed over the 3 transitions within about 0.03 eV of the lowest.", "Up to 10 eV, the mean ε₂, smoothed by 0.1 eV, has peaks of 26 at 5.0 eV and 18 at 5.7 eV.", "The index rises by 0.1620 from 656 to 486 nm, for an Abbe number of 10.7, which doesn't count, since with phonons the crystal would absorb some of that light across its indirect gap.", "Sunlight (AM1.5G) offers 11.4 mA/cm² above the band gap of 2.16 eV, of which a film 500 nm thick on a mirror, with no reflection at its front, absorbs 0.8 by direct transitions. With only the radiative loss of a perfect absorber with that gap, a film's efficiency would be 1.2%. With so indirect a gap a real film also absorbs with a phonon's help, as silicon does, and could be far more efficient.", "The remaining notes are on the crystal's structure and ground state.", "Learned potentials relaxed some other structures of this formula and put them higher, and DFT didn't calculate them, so one may still be lower."]}, "run_times": {"this_property": ["HSE06 single point (3 atoms, 6×6×6 k-mesh): 4 s on 16 vCPUs (AMD EPYC).", "r²SCAN single point with independent-particle optics (3 atoms, 7×7×7 k-mesh, 21 bands, k·p interpolation between the k-points): 7 s on 4 vCPUs (AMD EPYC).", "r²SCAN single point with independent-particle optics (3 atoms, 7×7×7 k-mesh, 1 k-point for the optics, 7 empty bands): 2 s on 4 vCPUs (AMD EPYC).", "Together these used 1.7 vCPU-minutes."]}}